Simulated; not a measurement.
{"formula": "Y4RuZn3", "space_group": "Pmmm", "property": "orbital make-up of the electronic states", "method": {"name": "r²SCAN, with Löwdin's projections of the states", "program": "our DFT code", "known_error": "In our tests on 61 crystals, our DFT code and VASP agreed within 0.05 eV on a centre and 1 point on a share nine times in ten, but another choice of orbitals often changes a share by 10 to 60% of itself, and typically moves a centre by 0.1 eV, or by 0.3 for an early metal's d and 0.7 for a metal's p."}, "notes": ["Our DFT code projects the states on free atoms' orbitals, made orthogonal by Löwdin's method, and our own script averages over energy, so counts and shares are approximate.", "A shell's centre is the mean energy of the middle 80% of its filled states, over all its element's atoms, and its marks are the means around their 10% and 90% points. Its count includes its share of the bonds, so a formally empty shell has one too.", "In our tests against measurement (in arXiv:1505.05245 and arXiv:2007.11150), r²SCAN put the d states of Zn and Cd 1.6 to 3.2 eV too high.", "Energies are from the Fermi level, and states are counted down to −12 eV, or −17 for Y 4d and Zn 3d. A shell may have gaps between its marks, so its centre is a mean and needn't be a level. Weight in a distant band can pull a mark far out, and the centre too.", "Densities of states are of both spins, and are converged to about 5%, except beside narrow peaks and in dips. Those at the Fermi level are averaged over about 0.1 eV, so beside a steep edge they take in its tail.", "The rest of the states lies in shells that aren't named, such as most elements' outer s, or in no orbital, as between the atoms. Most metals' empty p shells aren't projected on, so their neighbours' counts and shares take in part of that weight.", "The d shell of Y is wide enough to take in part of the neighbours' states, so its weight in the filled states and at the Fermi level can be too high."], "structure": {"cell": {"a": 3.509, "b": 4.999, "c": 9.944}, "sites": [["Y", "1a", 0, 0, 0], ["Y", "1c", 0, 0, 0.5], ["Y", "2r", 0, 0.5, 0.2345], ["Ru", "1f", 0.5, 0.5, 0], ["Zn", "1h", 0.5, 0.5, 0.5], ["Zn", "2s", 0.5, 0, 0.2512]], "relaxed_in": "r²SCAN", "starting_structure": "a guess, made by putting other elements into another crystal's structure, and relaxing or resizing it with learned potentials"}, "values": {"filled_shells": {"Y 4d": {"electrons_per_atom": 2.4, "centre_eV": -1.77, "lower_mark_eV": -4.4, "upper_mark_eV": -0.3}, "Ru 4d": {"electrons_per_atom": 7.5, "centre_eV": -1.73, "lower_mark_eV": -2.5, "upper_mark_eV": -0.9}, "Zn 3d": {"electrons_per_atom": 9.9, "centre_eV": -7.22, "lower_mark_eV": -7.3, "upper_mark_eV": -7.1}}, "states_at_the_fermi_level_per_eV_per_atom": 0.73, "mean_states_per_eV_per_atom_in_ranges_from_the_fermi_level": {"−1.5 to 0 eV": 0.8, "−0.3 to 0 eV": 0.66, "0 to 0.3 eV": 0.67, "0 to 1.5 eV": 0.52}, "shares_at_the_fermi_level_percent": {"Y 4d": 63, "Ru 4d": 7, "Zn 3d": 1, "the rest": 29}, "states_at_the_fermi_level_per_eV_per_atom_of_its_element": {"Y 4d": 0.92, "Ru 4d": 0.38, "Zn 3d": 0.018}}, "ground_state": {"method": "r²SCAN", "program": "our DFT code", "energy_above_hull_meV_per_atom": 10, "magnetic_order": "none"}, "notes_on_the_results": {"notes": ["Within 1.5 eV of the Fermi level the density of states, per eV and atom and averaged over about 0.1 eV, is highest (1.29) at −1.40 eV. It stays above half of that from −2.68 to −0.43 eV, which reaches beyond those 1.5 eV. Within 1.5 eV of the Fermi level it is lowest (0.32) at +1.10 eV."]}, "run_times": {"this_property": ["Our DFT code, r²SCAN single point with density of states (8 atoms, 280 k-points, 1,729-point k-mesh for the density of states): 19 s on 16 vCPUs (AMD EPYC)."]}}